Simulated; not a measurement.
{"formula": "C14H14O2S2", "space_group": "P-1", "property": "effective masses", "method": {"name": "r²SCAN+rVV10 without spin–orbit coupling or phonons, as the bare bands' conductivity masses, averaged over each edge's carriers at 300 K", "program": "The DFT code and BoltzTraP2 26.3.1"}, "notes": ["A carrier's mass is the harmonic mean over directions.", "The distance to the next band is the least at one k-point, among the states within 0.1 eV of the edge.", "Coordinates of k are in the reciprocal axes of the conventional cell.", "The remaining notes are on the crystal's structure and ground state.", "In a crystal of molecules, the gap in r²SCAN+rVV10 was typically 35 to 45% narrower than by G₀W₀ in our tests."], "structure": {"cell": {"a": 5.031, "b": 8.222, "c": 8.184, "alpha": 106.42, "beta": 99.8, "gamma": 101.07}, "sites": [["C", "2i", -0.0066, 0.2624, 0.3043], ["C", "2i", 0.0137, 0.9156, 0.2176], ["C", "2i", 0.0979, 0.6401, 0.7929], ["C", "2i", 0.26, 0.3659, 0.4178], ["C", "2i", 0.351, 0.6742, 0.9306], ["C", "2i", 0.3095, 0.5238, 0.3788], ["C", "2i", 0.4556, 0.3388, 0.5438], ["H", "2i", 0.0214, 0.9085, 0.0835], ["H", "2i", 0.0862, 0.2135, 0.78], ["H", "2i", 0.2234, 0.9578, 0.3017], ["H", "2i", 0.2957, 0.6572, 1.0494], ["H", "2i", 0.4737, 0.8082, -0.0388], ["H", "2i", 0.4261, 0.2186, 0.5764], ["H", "2i", 0.4784, 0.584, 0.8883], ["O", "2i", 0.0903, 0.5196, 0.251], ["S", "2i", 0.1969, 0.9395, 0.6986]], "relaxed_in": "r²SCAN+rVV10", "starting_structure": "a measured one from the Crystallography Open Database"}, "values": {"electron_mass_mₑ": 7.2, "electron_masses_by_direction_mₑ": {"at 4° from [101]": 3.8, "at 19° from [1−1−1]": 10, "at 29° from [110]": 19}, "electron_density_of_states_mass_mₑ": 8.2, "effective_density_of_conduction_states_at_300_K_per_cm3": 5.9e+20, "conduction_bottom_at": "zone-boundary point k = (−0.5, 0.5, 0.5)", "distance_to_the_next_conduction_band_eV": 0.84, "hole_mass_mₑ": 3.6, "hole_masses_by_direction_mₑ": {"at 23° from [111]": 1.7, "at 23° from [1−1−1]": 6.1, "at 19° from c": 11}, "hole_density_of_states_mass_mₑ": 4.1, "effective_density_of_valence_states_at_300_K_per_cm3": 2.1e+20, "valence_top_at": "zone-boundary point k = (0, 0.5, 0)", "distance_to_the_next_valence_band_eV": 0.39}, "ground_state": {"method": "r²SCAN+rVV10", "program": "dft", "energy_above_hull_meV_per_atom": 174, "magnetic_order": "none"}, "notes_on_the_results": {"notes": ["The remaining notes are on the crystal's structure and ground state.", "Its volume ends 7% smaller than in the measured structure from which it began. The calculation leaves out thermal and zero-point expansion."], "on_the_method": {"known_error": "We have no test on crystals of molecules or on bands as narrow as its electrons' and holes', whose masses depend strongly on the functional, and whose real carriers often hop as small polarons."}}, "run_times": {"this_property": ["r²SCAN+rVV10 single point with band energies, 4 runs (32 atoms, 45 k-points): from 10 s (bands at 101 k-points) to 18 s (bands at 320 k-points) on 16 vCPUs (AMD EPYC), summing to 60 s.", "BoltzTraP2, band interpolation and Boltzmann transport (32 atoms, 3 bands, 361 irreducible k-points): 3 s on 4 vCPUs (AMD EPYC).", "Together these used 16 vCPU-minutes."]}}